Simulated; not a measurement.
{"formula": "As4O6", "space_group": "Fd-3m", "property": "effective masses", "method": {"name": "r²SCAN+rVV10 without spin–orbit coupling or phonons, as the bare bands' conductivity masses, averaged over each edge's carriers at 300 K", "program": "The DFT code and BoltzTraP2 26.3.1"}, "notes": ["The distance to the next band is the least at one k-point, among the states within 0.1 eV of the edge.", "Coordinates of k are in the reciprocal axes of the conventional cell.", "The remaining notes are on the crystal's structure and ground state.", "A real form can lie above another if it is made at high pressure or temperature. DFT can also misrank two forms, as r²SCAN puts rutile above anatase, and hcp Co above bcc.", "In a crystal of molecules, the gap in r²SCAN+rVV10 was typically 35 to 45% narrower than by G₀W₀ in our tests."], "caution": "Some of these results are doubtful; see the notes after them.", "values": {"electron_mass_mₑ": 1.6, "electron_density_of_states_mass_mₑ": 4.3, "effective_density_of_conduction_states_at_300_K_per_cm3": 2.2e+20, "conduction_bottom_at": "near k = (0.36, 0, 0)", "distance_to_the_next_conduction_band_eV": 0.0, "hole_mass_mₑ": 5.6, "hole_density_of_states_mass_mₑ": 19, "effective_density_of_valence_states_at_300_K_per_cm3": 2e+21, "valence_top_at": "X", "distance_to_the_next_valence_band_eV": 0.0}, "structure": {"origin_choice": 2, "cell": {"a": 10.925}, "sites": [["As", "32e", 0.2299, 0.2299, 0.2299], ["O", "48f", 0.3018, 0.125, 0.125]], "relaxed_in": "r²SCAN+rVV10", "starting_structure": "a measured one from the Crystallography Open Database"}, "ground_state": {"method": "r²SCAN+rVV10", "program": "dft", "energy_above_hull_meV_per_atom": 8, "magnetic_order": "none"}, "notes_on_the_results": {"notes": ["Two bands meet at the valence top, to within 5 meV.", "The remaining notes are on the crystal's structure and ground state.", "The crystal lies 8 meV per atom above another structure of this formula, a measured one (COD 9009693) in space group P2_1/c, whose strongest bonds, judged by their lengths, form layers."], "on_the_method": {"known_error": "We have no test on crystals of molecules or on bands as narrow as its holes', whose masses depend strongly on the functional, and whose real carriers often hop as small polarons."}}, "run_times": {"this_property": ["r²SCAN+rVV10 single point with band energies, 3 runs (20 atoms, 3×3×3 k-mesh): from 7 s (bands at 1 k-point) to 13 s (bands at 16 k-points) on 4 vCPUs (AMD EPYC), summing to 32 s.", "r²SCAN+rVV10 single point with band energies, 4 runs (20 atoms, 3×3×3 k-mesh): from 13 s (bands at 92 k-points) to 26 s (bands at 320 k-points) on 16 vCPUs (AMD EPYC), summing to 82 s.", "BoltzTraP2, band interpolation and Boltzmann transport (20 atoms, 14 bands, 314 irreducible k-points): 12 s on 4 vCPUs (Intel Xeon).", "Together these used 25 vCPU-minutes."]}}